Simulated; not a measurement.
{"formula": "KGeON", "space_group": "Pca2_1", "property": "Bader charges", "method": {"name": "r²SCAN, with Bader's analysis of the density", "program": "our DFT code", "known_error": "In our tests on over 100 crystals, our DFT code's and VASP's mean charges of an element differed by 0.01 e in the median, and by about 0.3 e at most, in perchlorates, where our DFT code's match a calculation with all the electrons."}, "notes": ["A Bader charge is not an oxidation state: in a salt it's usually smaller, and in an alloy it also counts how the atoms share the space.", "Our own script averages the atoms' charges, and gives any maximum of the density on a bond between two like atoms of a non-metal or metalloid to those atoms.", "The remaining notes are on the crystal's structure and ground state.", "The gap in r²SCAN is typically 20 to 30% too narrow, by our tests."], "values": {"mean_charges_e": {"K": 0.83, "Ge": 2.21, "O": -1.37, "N": -1.68}, "mean_basin_volumes_Å3": {"K": 19.1, "Ge": 8.6, "O": 17.9, "N": 15.0}}, "structure": {"cell": {"a": 5.744, "b": 8.073, "c": 5.23}, "sites": [["K", "4a", 0.0461, 0.1372, 0], ["Ge", "4a", 0.091, 0.5949, 0.0302], ["O", "4a", 0.0295, 0.8044, 0.9964], ["N", "4a", 0.127, 0.5413, 0.3748]], "relaxed_in": "r²SCAN", "starting_structure": "a calculated one from the Materials Project"}, "ground_state": {"method": "r²SCAN", "program": "our DFT code", "energy_above_hull_meV_per_atom": 0, "magnetic_order": "none"}, "run_times": {"this_property": ["Our DFT code, r²SCAN single point with Bader charges (16 atoms, 180 k-points): 40 s on 4 vCPUs (AMD EPYC)."]}}